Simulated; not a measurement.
{"formula": "Sr2Pt4ZnSn3", "space_group": "P-4m2", "property": "electric field gradients and quadrupole couplings", "method": {"name": "r²SCAN", "program": "dft", "known_error": "These runs use's own PAW data, which differ from the ground state's."}, "notes": ["The gradients are for atoms at rest. Vzz is the tensor's principal value of largest size. A coupling is the size of eQVzz/h, for the isotope's tabulated quadrupole moment Q (Stone, IAEA, INDC(NDS)-0833, 2021). A site's number counts its element's sites in the structure's order.", "Spin–orbit coupling is left out, which can move the gradients at and beside Pt and Sn. In our tests it moved some heavy elements' by next to nothing, and Bi's in Bi₂Se₃ by over half."], "caution": "Some of these results are doubtful; see the notes after them.", "values": {"sites": {"Sr": {"Vzz_1e21_V_per_m2": -0.62, "asymmetry": 0.47, "isotope": "87Sr", "quadrupole_coupling_size_MHz": 4.6, "highest_NQR_line_MHz": 0.753}, "Pt1": {"Vzz_1e21_V_per_m2": 7.63, "asymmetry": 0.0, "Vzz_axis": "along c"}, "Pt2": {"Vzz_1e21_V_per_m2": 6.79, "asymmetry": 0.0, "Vzz_axis": "along c"}, "Pt3": {"Vzz_1e21_V_per_m2": 15.0, "asymmetry": 0.56, "Vzz_axis": "at right angles to c"}, "Zn": {"Vzz_1e21_V_per_m2": 3.81, "asymmetry": 0.0, "isotope": "67Zn", "quadrupole_coupling_size_MHz": 11.2, "highest_NQR_line_MHz": 3.37}, "Sn1": {"Vzz_1e21_V_per_m2": -3.7, "asymmetry": 0.0}, "Sn2": {"Vzz_1e21_V_per_m2": -2.63, "asymmetry": 0.12}}}, "structure": {"cell": {"a": 4.643, "c": 10.419}, "sites": [["Sr", "2g", 0, 0.5, 0.2498], ["Pt", "1a", 0, 0, 0], ["Pt", "1b", 0.5, 0.5, 0], ["Pt", "2g", 0, 0.5, 0.6207], ["Zn", "1c", 0.5, 0.5, 0.5], ["Sn", "1d", 0, 0, 0.5], ["Sn", "2g", 0, 0.5, 0.8733]], "relaxed_in": "r²SCAN", "starting_structure": "a calculated one from the Alexandria database"}, "ground_state": {"method": "r²SCAN", "program": "dft", "energy_above_hull_meV_per_atom": 20, "magnetic_order": "none"}, "notes_on_the_results": {"notes": ["By Löwdin's projections in the DFT code, Pt1's d orbitals hold 9.13 electrons, and dxy + dx²−y² − (dxz + dyz)/2 − dz² is −0.03, with z along the axis of Vzz; Pt2's d orbitals hold 9.14 electrons, and dxy + dx²−y² − (dxz + dyz)/2 − dz² is −0.03, with z along the axis of Vzz; Pt3's d orbitals hold 9.19 electrons, and dxy + dx²−y² − (dxz + dyz)/2 − dz² is −0.08, with z along the axis of Vzz. These counts move charge from anions to cations, so they compare only between sites with like neighbours, and to about 0.03 electron. A positive imbalance makes Vzz more positive, but uneven p orbitals, which aren't counted, often outweigh it.", "The gradient at Pt1, Pt2 and Pt3 is what is left of large parts that cancel.", "At Sr, Zn, Sn1 and Sn2, a coarser mesh of k-points may change the gradient by up to a quarter, or by 0.04 × 10²¹ V/m² where it is small.", "We haven't compared a gradient at Pt1, Pt2 and Pt3 with measurement, so the known error doesn't cover it."]}, "run_times": {"this_property": ["r²SCAN single point with electric field gradients (10 atoms, 1,800 k-points): 2.8 min on 4 vCPUs (Intel Xeon).", "r²SCAN single point with electric field gradients on a coarser k-mesh as a check (10 atoms, 784 k-points): 67 s on 4 vCPUs (Intel Xeon).", "r²SCAN single point (10 atoms, 384 k-points): 43 s on 4 vCPUs (AMD EPYC).", "Together these used 19 vCPU-minutes."]}}